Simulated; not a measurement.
{"formula": "MgZr2Pt2", "space_group": "P4/mbm", "property": "Bader charges", "method": {"name": "r²SCAN, with Bader's analysis of the density", "program": "our DFT code", "known_error": "In our tests on over 100 crystals, our DFT code's and VASP's mean charges of an element differed by 0.01 e in the median, and by about 0.3 e at most, in perchlorates, where our DFT code's match a calculation with all the electrons."}, "notes": ["A Bader charge is not an oxidation state: in a salt it's usually smaller, and in an alloy it also counts how the atoms share the space.", "Our own script averages the atoms' charges, and gives any maximum of the density on a bond between two like atoms of a non-metal or metalloid to those atoms.", "Electrons between the atoms, as in an electride, count as an atom's unless the density has a maximum there.", "The values leave out spin–orbit coupling."], "structure": {"cell": {"a": 7.591, "c": 3.371}, "sites": [["Mg", "2a", 0, 0, 0], ["Zr", "4h", 0.1674, 0.6674, 0.5], ["Pt", "4g", 0.3673, 0.8673, 0]], "relaxed_in": "r²SCAN", "starting_structure": "a calculated one from the Alexandria database"}, "values": {"mean_charges_e": {"Mg": 1.36, "Zr": 1.65, "Pt": -2.33}, "mean_basin_volumes_Å3": {"Mg": 8.3, "Zr": 14.6, "Pt": 29.7}}, "ground_state": {"method": "r²SCAN", "program": "our DFT code", "energy_above_hull_meV_per_atom": 22, "magnetic_order": "none"}, "run_times": {"this_property": ["Our DFT code, r²SCAN single point with Bader charges (10 atoms, 450 k-points): 24 s on 4 vCPUs (AMD EPYC)."]}}